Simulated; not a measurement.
{"reaction": "SiH3(NHtBu) → SiH3(NH2) + Me2C=CH2", "what": "Loss of an alkene from NHtBu in (tert-butylamino)silane, in the gas", "ligands": {"NHtBu": "tert-butylamido", "NH2": "amido"}, "about": "Each species is calculated as one uncharged molecule in vacuum, in its lowest form found, whatever its form in a real solid, liquid or vapour. Molecules are chosen to fill series, and some have never been made.", "series": ["Loss of an alkene from NHtBu in MH3(NHtBu), in the gas", "Loss of an alkene from X in SiH3X, in the gas", "Loss of an alkene from NHtBu in Si(NHtBu)Z3, in the gas"], "method": {"program": "The DFT code, in Gaussian basis sets, with all electrons and scalar relativity (X2C).", "structures": "Shapes, conformers and spins were searched with the learned potential OrbMol-v2. The lowest few of each spin were then relaxed in PBE0-D3(BJ), which also gave the harmonic vibrations. That used x2c-TZVPPall on C and H, and the energies' basis on other atoms.", "energies": "Single points on those structures, each with a search for lower electronic states, in x2c-TZVPPall (quadruple zeta from K on) with added diffuse functions, and with no counterpoise correction. Open shells are unrestricted, and so is a singlet where that lowers it. Each species has the spin that is lowest in ωB97M-V, which is the main method. ωB97M(2) is a double hybrid.", "CCSD(T)": "On restricted Hartree–Fock orbitals, in x2c-TZVPPall, plus MP2's change on going to x2c-QZVPPall with added diffuse functions. Hf to Hg instead have cc-pwCVTZ-PP and cc-pwCVQZ-PP, with core potentials. The valence is correlated, with any shells just under it, and the rest is frozen. It isn't extrapolated to a complete basis.", "thermal_terms": "An ideal gas at 1 bar, of rigid rotors with PBE0-D3(BJ)'s unscaled harmonic vibrations. The entropy of modes under about 100 cm⁻¹ is damped by Grimme's formula. Only one conformer counts, so entropies and free energies of floppy molecules are rough. All the methods share these terms, and the spin–orbit shift.", "charges_and_bond_orders": "Intrinsic charges and spin populations come from the DFT code's own form of intrinsic atomic orbitals, and bond orders are Wiberg–Mayer indices in similar orbitals.", "spin_orbit_coupling": "Only degenerate radicals' first-order lowering is counted, from their PBE0 orbitals, or for a free atom from the DFT code's built-in PBE atom."}, "check_against_measurements": "This kind of step is unchecked, as the check had no such case. On 16 measured enthalpies of reductive elimination (of H2, CH4, SiH4 or a halogen, mostly from groups 13 and 14), ωB97M-V is off by a mean of 11 kJ/mol (3.7%), and passes the marks that were set beforehand.", "check_of_the_search": "Of 139 random reactions that were searched again, with 2.5 times the effort and other random starts, 0 of 263 species and 2 of 32 saddles came out over 4 kJ/mol lower. The largest fall in a barrier was 41 kJ/mol (13%). The reaction enthalpies moved by a mean of 0.1 kJ/mol (0.04%). That leaves out 1 whose repeat hadn't ended.", "products_less_reactants": {"enthalpy_at_298_K_kJ_per_mol": {"ωB97M-V": 63.1, "PBE0-D3(BJ)": 69.2, "r²SCAN-D4": 62.1, "ωB97M(2)": 65.4, "CCSD(T)": 62.0}, "agreement": "The 5 values agree on its sign. They span 7 kJ/mol, or 11% of ωB97M-V's.", "its_parts_kJ_per_mol": {"ωB97M-V electronic energy": 72.9, "spin–orbit shift": 0.0, "PBE0-D3(BJ) zero-point energy": -13.6, "heating to 298 K": 3.8}, "PBE0-D3(BJ)_entropy_at_298_K_J_per_mol_K": 175, "ωB97M-V_Gibbs_energy_at_1_bar_kJ_per_mol": {"298 K": 11, "500 K": -25, "700 K": -61}, "D3(BJ)_dispersion's_part_of_PBE0's_value_kJ_per_mol": 14.9}, "barrier": {"path": "One step, in the reactant's spin, in which a hydrogen moves from the alkyl group's second carbon to the ligand's donor atom, whose bond to that group breaks. No other mechanism was searched, and one may be faster.", "search": "It's the lowest found in 16 tries with the learned potential OrbMol-v2, refined in PBE0-D3(BJ). It was followed downhill to both sides in PBE0-D3(BJ) too.", "check_against_measurements": "This kind of step is unchecked, as the check had no such case. A check on 9 measured activation energies (of β-hydride elimination from alkyls of B, Al and Ga, and of the decay of SiH4, Si2H6 and GeH4) missed its marks, as only 5 gave a saddle in PBE0. With ωB97M-V added for such saddles, 9 of the same cases give one, and ωB97M-V is off by a mean of 10 kJ/mol (6.3%), and most on Si2H6, whose saddle lies under its products. Its changes between like molecules are 83% off, and too few are clear for a verdict.", "from_the_separate_reactants_to_the_saddle_without_tunnelling": {"enthalpy_at_298_K_kJ_per_mol": {"ωB97M-V": 295.9, "PBE0-D3(BJ)": 281.9, "r²SCAN-D4": 263.9, "ωB97M(2)": 299.3, "CCSD(T)": 298.6}, "agreement": "The 5 values agree on its sign. They span 35 kJ/mol, or 12% of ωB97M-V's.", "its_parts_kJ_per_mol": {"ωB97M-V electronic energy": 318.1, "spin–orbit shift": 0.0, "PBE0-D3(BJ) zero-point energy": -23.5, "heating to 298 K": 1.3}, "PBE0-D3(BJ)_entropy_at_298_K_J_per_mol_K": 11, "ωB97M-V_Gibbs_energy_at_1_bar_kJ_per_mol": {"298 K": 293, "500 K": 290, "700 K": 288}, "D3(BJ)_dispersion's_part_of_PBE0's_value_kJ_per_mol": 0.3}, "saddle_in_PBE0-D3(BJ)": {"imaginary_wavenumber_cm⁻¹": 1994, "breaking": [{"bond": "C–H", "length_Å": 1.345, "order": 0.44}, {"bond": "N–C", "length_Å": 2.102, "order": 0.42}], "forming": [{"bond": "N–H", "length_Å": 1.384, "order": 0.37}], "moving_hydrogen's_intrinsic_charge_e": 0.3, "centre's_intrinsic_charge_e": 0.76, "atoms_Å": "Si 0.000 0.000 0.000; H 0.244 -1.330 -0.630; H -1.440 0.039 0.403; H 0.188 1.039 -1.049; C 0.088 2.987 1.555; C 1.192 2.250 2.230; C 2.526 2.384 1.754; C 0.954 1.842 3.645; N 1.065 0.367 1.305; H 0.272 3.094 0.487; H -0.883 2.519 1.713; H 0.054 3.995 1.986; H 3.328 2.278 2.476; H 2.184 1.180 1.261; H 2.702 3.089 0.949; H 1.718 1.148 3.993; H -0.033 1.406 3.789; H 1.024 2.743 4.266; H 1.132 -0.361 2.010"}}, "rates": {"method": "Transition-state theory for this one path, with no tunnelling or recrossing. It's capped where the step or its reverse would outrun the collisions of hard spheres 5 Å across. It's the forward rate alone, in the high-pressure limit, so a small molecule at a reactor's pressure can be far slower, and a surface far faster. The rates aren't checked against measurements, and an error of 10 kJ/mol changes one 8-fold at 300 °C. The methods share their entropies, whose error can be tenfold too, and isn't in the spread.", "200 °C": {"log10_of_the_rate_per_s": {"ωB97M-V": -19.1, "PBE0-D3(BJ)": -17.6, "r²SCAN-D4": -15.6, "ωB97M(2)": -19.5, "CCSD(T)": -19.4}, "spread_across_methods_in_powers_of_ten": 3.9, "in_ωB97M-V": {"set_by": "the saddle", "ΔH_kJ_per_mol": 297, "log10_of_the_prefactor_of_exp(−ΔH/RT)_per_s": 13.7}}, "300 °C": {"log10_of_the_rate_per_s": {"ωB97M-V": -13.3, "PBE0-D3(BJ)": -12.0, "r²SCAN-D4": -10.4, "ωB97M(2)": -13.6, "CCSD(T)": -13.6}, "spread_across_methods_in_powers_of_ten": 3.2, "in_ωB97M-V": {"set_by": "the saddle", "ΔH_kJ_per_mol": 297, "log10_of_the_prefactor_of_exp(−ΔH/RT)_per_s": 13.8}}, "400 °C": {"log10_of_the_rate_per_s": {"ωB97M-V": -9.2, "PBE0-D3(BJ)": -8.2, "r²SCAN-D4": -6.8, "ωB97M(2)": -9.5, "CCSD(T)": -9.5}, "spread_across_methods_in_powers_of_ten": 2.7, "in_ωB97M-V": {"set_by": "the saddle", "ΔH_kJ_per_mol": 297, "log10_of_the_prefactor_of_exp(−ΔH/RT)_per_s": 13.8}}}, "species": [{"species": "SiH3(NHtBu)", "name": "(tert-butylamino)silane", "formula": "C4H13NSi", "spin": "singlet", "starts_relaxed": {"by the learned potential": 24, "by DFT, until clearly higher": 2}, "in_PBE0-D3(BJ)": {"bonds_to_the_centre": [{"ligand": "H", "count": 3, "distances_Å": {"Si–H": 1.485}, "bond_order": 0.96, "relaxed_force_constant_N_per_m": 283, "ligand's_intrinsic_charge_e": -0.12}, {"ligand": "NHtBu", "count": 1, "distances_Å": {"Si–N": 1.718}, "bond_order": 0.91, "relaxed_force_constant_N_per_m": 405, "ligand's_intrinsic_charge_e": -0.33}], "angles_degrees": {"H–Si–H": [106, 109], "H–Si–N": [106, 112, 115]}, "centre's_charge_e": {"intrinsic": 0.78, "Bader": 2.83}, "dipole_moment_D": 1.35, "highest_filled_level_eV": -6.73, "orbital_gap_eV": 6.46, "zero_point_energy_kJ_per_mol": 428.8, "entropy_at_298_K_J_per_mol_K": 378, "strongest_harmonic_infrared_bands_[cm⁻¹,km/mol]": [[952, 169], [990, 127], [2163, 141], [2208, 105], [2223, 123]], "atoms_Å": "Si 0.000 0.000 0.000; H 0.059 -1.471 -0.198; H -1.410 0.459 -0.109; H 0.743 0.661 -1.115; C -0.008 2.617 1.687; C 1.007 1.578 2.145; C 2.410 2.004 1.708; C 0.958 1.452 3.663; N 0.653 0.285 1.563; H 0.007 2.736 0.600; H -1.017 2.331 1.987; H 0.222 3.589 2.124; H 2.686 2.968 2.141; H 3.149 1.266 2.027; H 2.463 2.088 0.621; H 1.663 0.690 4.009; H -0.042 1.162 3.989; H 1.225 2.395 4.144; H 1.192 -0.473 1.953"}}, {"species": "SiH3(NH2)", "name": "aminosilane", "formula": "H5NSi", "spin": "singlet", "starts_relaxed": {"by the learned potential": 24, "by DFT, until clearly higher": 3}, "in_PBE0-D3(BJ)": {"bonds_to_the_centre": [{"ligand": "H", "count": 3, "distances_Å": {"Si–H": 1.485}, "bond_order": 0.94, "relaxed_force_constant_N_per_m": 283, "ligand's_intrinsic_charge_e": -0.14}, {"ligand": "NH2", "count": 1, "distances_Å": {"Si–N": 1.721}, "bond_order": 0.92, "relaxed_force_constant_N_per_m": 386, "ligand's_intrinsic_charge_e": -0.36}], "angles_degrees": {"H–Si–H": [107, 111], "H–Si–N": [108, 116]}, "centre's_charge_e": {"intrinsic": 0.81, "Bader": 2.83}, "dipole_moment_D": 1.26, "highest_filled_level_eV": -7.46, "orbital_gap_eV": 7.09, "zero_point_energy_kJ_per_mol": 131.9, "entropy_at_298_K_J_per_mol_K": 264, "strongest_harmonic_infrared_bands_[cm⁻¹,km/mol]": [[393, 173], [920, 143], [978, 249], [2172, 169], [2226, 208]], "atoms_Å": "Si 0.000 0.000 0.000; H -0.467 -1.001 -0.991; H 0.239 1.310 -0.655; H -1.098 0.192 0.994; N 1.500 -0.551 0.638; H 2.062 0.069 1.198; H 1.583 -1.497 0.972"}}, {"species": "Me2C=CH2", "name": "isobutene", "formula": "C4H8", "smiles": "C=C(C)C", "spin": "singlet"}], "run_times": ["search over shapes, conformers and spins, with the learned potential OrbMol-v2, 3 runs (7 to 19 atoms): 18 to 56 s each on 4 vCPUs (AMD EPYC, Intel Xeon).", "PBE0-D3(BJ) relaxations and vibrations, in the DFT code (19 atoms): 97 s on 8 vCPUs (AMD EPYC).", "single points in four functionals, with PBE0's charges and bond orders, in the DFT code, 2 runs (19 atoms): 93 to 94 s each on 8 vCPUs (AMD EPYC).", "PBE0-D3(BJ) relaxations and vibrations, in the DFT code, 2 runs (7 to 12 atoms): 16 to 23 s each on 4 vCPUs (AMD EPYC).", "single points in four functionals, with PBE0's charges and bond orders, in the DFT code, 2 runs (7 to 12 atoms): 25 to 53 s each on 4 vCPUs (AMD EPYC).", "CCSD(T) in a triple-zeta basis, and MP2 in a quadruple-zeta one, in the DFT code, 2 runs (19 atoms): 156 to 196 s each on 16 vCPUs (AMD EPYC).", "CCSD(T) in a triple-zeta basis, and MP2 in a quadruple-zeta one, in the DFT code (7 atoms): 10 s on 4 vCPUs (AMD EPYC).", "CCSD(T) in a triple-zeta basis, and MP2 in a quadruple-zeta one, in the DFT code (12 atoms): 16 s on 8 vCPUs (AMD EPYC).", "search for the saddle point, with the learned potential OrbMol-v2 (19 atoms): 295 s on 4 vCPUs (AMD EPYC).", "PBE0-D3(BJ) saddle search and vibrations, in the DFT code (19 atoms): 217 s on 8 vCPUs (AMD EPYC)."]}